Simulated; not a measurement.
{"formula": "Au2NiAl", "space_group": "P4/mmm", "property": "Mössbauer parameters", "of": {"nucleus": "197Au"}, "method": {"name": "r²SCAN", "program": "dft", "known_error": "Those of linear gold(I) were 11 to 38% too small, and those of square-planar gold(III) up to 1.9 mm/s off, most of all where the measured one is near zero."}, "notes": ["Spin–orbit coupling is left out, which can move the gradients at and beside Au. In our tests it moved some heavy elements' by next to nothing, and Bi's in Bi₂Se₃ by over half."], "values": {"sites": {"Au": {"isomer_shift_mm_per_s": null, "quadrupole_splitting_mm_per_s": -1.46, "Vzz_1e21_V_per_m2": -13.7, "asymmetry": 0.2, "Vzz_axis": "at right angles to c"}}}, "structure": {"cell": {"a": 4.034, "c": 3.62}, "sites": [["Au", "2e", 0, 0.5, 0.5], ["Ni", "1a", 0, 0, 0], ["Al", "1c", 0.5, 0.5, 0]], "relaxed_in": "r²SCAN", "starting_structure": "a calculated one from the Alexandria database"}, "ground_state": {"method": "r²SCAN", "program": "dft", "energy_above_hull_meV_per_atom": 97, "magnetic_order": "none"}, "notes_on_the_results": {"notes": ["The parameters are for atoms at rest. Velocities are for the γ ray of 77.3 keV. The splitting has the sign of eQVzz, for the ground level's tabulated quadrupole moment Q of +547 mb (Stone, IAEA, INDC(NDS)-0833, 2021).", "At Au the isomer shift comes out as +2.15 mm/s.", "By Löwdin's projections in the DFT code, Au's d orbitals hold 9.64 electrons, and dxy + dx²−y² − (dxz + dyz)/2 − dz² is −0.05, with z along the axis of Vzz. These counts move charge from anions to cations, so they compare only between sites with like neighbours, and to about 0.03 electron. A positive imbalance makes Vzz more positive, but uneven p orbitals, which aren't counted, often outweigh it.", "The isomer shift is against a source in Pt, from the density at the nucleus by a straight line that is fitted to the measured shifts of 12 sites. It misses those by nearly a fifth of their range, so the shift isn't given as a value."]}, "run_times": {"this_property": ["r²SCAN single point with electric field gradients (4 atoms, 16,464 k-points): 2.6 min on 4 vCPUs (Intel Xeon).", "r²SCAN single point with electric field gradients on a coarser k-mesh as a check (4 atoms, 6,400 k-points): 29 s on 4 vCPUs (Intel Xeon).", "r²SCAN single point (4 atoms, 3,328 k-points): 12 s on 4 vCPUs (AMD EPYC).", "Together these used 13 vCPU-minutes."]}}